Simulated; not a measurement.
{"formula": "Cs2CdP2O7", "space_group": "Pnma", "property": "relaxed structure and formation energy", "method": {"name": "r²SCAN", "program": "dft", "known_error": "On oxides and halides in our tests, it missed measured formation enthalpies by 0.07 eV per atom and volumes by 1% on average. Its competing phases and elements may have used any of our builds. Put on one zero, their energies agreed within 0.13 meV per atom in nine of ten, but about one magnetic run in fifty ended in another state."}, "notes": ["The hull is built from a list of measured and predicted phases of these elements, in the same method. Most of those were relaxed by a learned potential and then loosely by DFT, which in a few left the potential's cell as it was.", "A label such as Cs1 counts that element's sites, in the structure's order.", "The formation energy is relative to bcc Cs, hcp Cd, black P (measured enthalpies usually start from red P or else from white P, which lies higher) and O₂ molecules.", "Our list of phases has no other structure of this formula, so none was compared.", "The gap in r²SCAN is typically 20 to 30% too narrow, by our tests."], "values": {"formation_energy_eV_per_atom": -2.329, "energy_above_hull_meV_per_atom": 0, "cohesive_energy_eV_per_atom": 4.75, "band_gap_eV": 4.18, "gap_is_direct": true, "least_direct_gap_eV": 4.18, "density_g_per_cm3": 4.04, "volume_Å3_per_atom": 18.92, "magnetic_order": "none", "dimensions_of_bonding": 3, "is_polar": false, "nearest_neighbours_Å": {"P–O": 1.5, "Cd–O": 2.18, "Cs–O": 2.9}, "neighbours": {"Cs1": "10 O (8 at 3.15 to 3.25 and 2 at 3.76 Å)", "Cs2": "7 O at 2.90 to 3.34 Å [2 more O at 3.53 Å]", "Cd": "5 O (1 at 2.18, 2 at 2.24 and 2 at 2.25 Å) [CdO₅ square pyramid]", "P1 and P2": "4 O at 1.50 to 1.66 Å", "O1": "1 P at 1.50 Å and 5 Cs (1 at 2.90, 2 at 3.34 and 2 at 3.76 Å)", "O2": "2 P at 1.62 and 1.66 Å (128° apart) and 2 Cs at 3.31 Å", "O3, O4 and O5": "1 P at 1.52 Å, 1 Cd at 2.18 to 2.25 Å (P–O–Cd 131 to 141°) and 2 Cs at 3.12 to 3.25 Å"}, "shortest_distances_of_other_pairs_Å": {"Cs–P": 3.63, "Cs–Cd": 3.84}, "lowest_mixture_of_other_formulas": [{"formula": "CsCdPO4", "space_group": "P2_1", "share_of_atoms": 0.583, "formation_energy_eV_per_atom": -2.204}, {"formula": "CsPO3", "space_group": "P2_1/c", "share_of_atoms": 0.417, "formation_energy_eV_per_atom": -2.452, "structure_is_from": "the Materials Project"}], "energy_above_that_mixture_meV_per_atom": -22}, "structure": {"cell": {"a": 16.369, "b": 5.532, "c": 10.029}, "sites": [["Cs", "4c", 0.0777, 0.25, 0.1468], ["Cs", "4c", 0.3926, 0.25, 0.0331], ["Cd", "4c", 0.3094, 0.25, 0.3911], ["P", "4c", 0.0893, 0.25, 0.7659], ["P", "4c", 0.2679, 0.25, 0.7331], ["O", "4c", 0.024, 0.25, 0.6604], ["O", "4c", 0.1748, 0.25, 0.6775], ["O", "4c", 0.3204, 0.25, 0.6082], ["O", "8d", 0.0916, 0.021, 0.8502], ["O", "8d", 0.2196, 0.5219, 0.3157]], "relaxed_in": "r²SCAN", "before_relaxation": {"source": "a calculated one from the Materials Project", "space_group": "Pnma", "cell": {"a": 16.909, "b": 5.572, "c": 10.245}, "sites": [["Cs", "4c", 0.0784, 0.25, 0.1478], ["Cs", "4c", 0.3896, 0.25, 0.0239], ["Cd", "4c", 0.3107, 0.25, 0.3881], ["P", "4c", 0.0886, 0.25, 0.7664], ["P", "4c", 0.2626, 0.25, 0.728], ["O", "4c", 0.0234, 0.25, 0.6643], ["O", "4c", 0.171, 0.25, 0.6757], ["O", "4c", 0.3124, 0.25, 0.6032], ["O", "8d", 0.0916, 0.0209, 0.85], ["O", "8d", 0.2235, 0.5216, 0.309]]}}, "notes_on_the_results": {"notes": ["DFT reaches this structure both by itself and after a learned potential has taken the relaxation's first steps. No distortion of lower symmetry was looked for, except any that an order of spins or orbitals brings, so the crystal may be unstable against one.", "Through its 5 O, Cd shares corners with 5 P. Through its 4 O, P1 shares corners with 2 Cd and 1 P (P–O–P 128°). Through its 4 O, P2 shares corners with 3 Cd and 1 P (P–O–P 128°). That count leaves out Cs.", "The relaxed crystal is itself among the listed phases, one from the Materials Project, and the Materials Project or the COD lists a sample in its space group.", "No moments survive from a start with parallel spins.", "The band gap is direct, at Γ."]}, "run_times": {"relaxation_and_ground_state": ["The learned potential PET-MAD, first guess at the structure, which DFT may not use (48 atoms): 20 s on 4 vCPUs (AMD EPYC).", "r²SCAN single point, 3 runs (48 atoms): from 16 s (12 k-points, spin-polarised) to 21 s (48 k-points) on 16 vCPUs (AMD EPYC), summing to 53 s.", "r²SCAN relaxation, 2 runs (48 atoms): 17 s (12 k-points, 5 steps) and 17 s (6 k-points, 7 steps) on 16 vCPUs (AMD EPYC).", "r²SCAN single point with band energies, 2 runs (48 atoms, 12 k-points): 12 s (bands at 4 k-points) and 27 s (bands at 39 k-points) on 16 vCPUs (AMD EPYC).", "Together these used 35 vCPU-minutes."]}}